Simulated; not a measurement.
{"formula": "C10H10N2O6", "space_group": "P2_1/c", "property": "effective masses", "method": {"name": "r²SCAN+rVV10 without spin–orbit coupling or phonons, as the bare bands' conductivity masses, averaged over each edge's carriers at 300 K", "program": "The DFT code and BoltzTraP2 26.3.1"}, "notes": ["A carrier's mass is the harmonic mean over directions.", "The distance to the next band is the least at one k-point, among the states within 0.1 eV of the edge.", "A density-of-states mass gives the effective density of states at 300 K, and can lie under the conductivity mass where a band isn't parabolic.", "Values are capped at 50 mₑ. A heavier mass is only rough, and the interpolation's noise can make it far too light.", "Coordinates of k are in the reciprocal axes of the conventional cell."], "caution": "The crystal's structure or ground state is in some doubt; see the notes after the results.", "structure": {"cell": {"a": 11.871, "b": 6.274, "c": 6.59, "beta": 93.85}, "sites": [["C", "4e", 0.0208, 0.215, 0.0727], ["C", "4e", 0.0857, 0.6351, 0.4325], ["C", "4e", 0.1119, 0.0878, 0.009], ["C", "4e", 0.3815, 0.0184, 0.431], ["C", "4e", 0.44, 0.6928, 0.9515], ["H", "4e", 0.039, 0.1235, 0.6223], ["H", "4e", 0.245, 0.6699, 0.3899], ["H", "4e", 0.3099, 0.0152, 0.5269], ["H", "4e", 0.3451, 0.0333, 0.2745], ["H", "4e", 0.4171, 0.1508, 0.9649], ["O", "4e", 0.1702, 0.7458, 0.3688], ["O", "4e", 0.2105, 0.1487, 0.0109], ["O", "4e", 0.3844, 0.642, 0.407], ["N", "4e", 0.4521, 0.2006, 0.4843]], "relaxed_in": "r²SCAN+rVV10", "starting_structure": "a measured one from the Crystallography Open Database"}, "values": {"electron_mass_mₑ": 17, "electron_masses_by_direction_mₑ": {"along b": 12, "at 7° from the normal to the ab plane": 15, "at 7° from a": 40}, "electron_density_of_states_mass_mₑ": 8.9, "effective_density_of_conduction_states_at_300_K_per_cm3": 6.7e+20, "conduction_bottom_at": "Γ", "distance_to_the_next_conduction_band_eV": 0.0, "hole_mass_mₑ": 3.7, "hole_masses_by_direction_mₑ": {"along c": 1.8, "along b": 4.5, "normal to the bc plane": "over 50"}, "hole_density_of_states_mass_mₑ": 4.0, "effective_density_of_valence_states_at_300_K_per_cm3": 2e+20, "valence_top_at": "zone-boundary point k = (0.5, 0, 0)", "distance_to_the_next_valence_band_eV": 0.32}, "ground_state": {"method": "r²SCAN+rVV10", "program": "dft", "energy_above_hull_meV_per_atom": 226, "magnetic_order": "none"}, "notes_on_the_results": {"notes": ["Holes, whose edge lies at the zone-boundary point k = (0.5, 0, 0): 1.77 mₑ along c, 4.50 along b and 72 normal to the bc plane, with a harmonic mean of 3.75. Their density-of-states mass, with all bands and valleys, is 4.02 mₑ. At the edge's own wavevector, the next band lies 0.74 eV lower. Among the states within 0.1 eV of the edge, that vertical distance falls to about 0.32 eV.", "The remaining notes are on the crystal's structure and ground state.", "Another structure of this formula, a measured one (COD 2223524) in space group P2_1/c too, made of separate C₅H₅O₃N molecules, lies 43 meV per atom below the crystal.", "In our tests on crystals of molecules, so narrow a gap in r²SCAN+rVV10 was typically 25 to 40% narrower than HSE06's, which may itself be too narrow."], "on_the_method": {"known_error": "We have no test on crystals of molecules or on bands as narrow as its electrons' and holes', whose masses depend strongly on the functional, and whose real carriers often hop as small polarons."}}, "run_times": {"this_property": ["r²SCAN+rVV10 single point with band energies, 5 runs (56 atoms, 18 k-points): from 9 s (bands at 39 k-points) to 51 s (bands at 320 k-points) on 16 vCPUs (Intel Xeon), summing to 2.7 min.", "BoltzTraP2, band interpolation and Boltzmann transport (56 atoms, 4 bands, 345 irreducible k-points): 2 s on 4 vCPUs (AMD EPYC).", "Together these used 44 vCPU-minutes."]}}